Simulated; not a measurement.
{"formula": "Ba4GeSiS8", "space_group": "Pmc2_1", "property": "band gap", "method": {"name": "HSE06, without phonons or spin–orbit coupling, but for the values that name the coupling", "program": "dft", "known_error": "In our tests on 150 semiconductors to which it gave 1 to 4 eV, HSE06 missed the measured gap by 0.3 eV on average, and was up to about 1 eV too narrow in ionic ones."}, "values": {"band_gap_eV": 3.57, "gap_type": "direct", "valence_top_at": "Γ", "conduction_bottom_at": "Γ", "least_direct_gap_eV": 3.57, "band_gap_with_spin_orbit_eV": 3.56}, "structure": {"cell": {"a": 6.797, "b": 12.151, "c": 8.944}, "sites": [["Ba", "2a", 0, 0.0796, 0], ["Ba", "2a", 0, 0.3285, 0.3545], ["Ba", "2b", 0.5, 0.1569, 0.6138], ["Ba", "2b", 0.5, 0.4207, 0.9607], ["Ge", "2a", 0, 0.3256, 0.7518], ["Si", "2b", 0.5, 0.1742, 0.2118], ["S", "2a", 0, 0.1539, 0.6685], ["S", "2a", 0, 0.3478, 0.9954], ["S", "2b", 0.5, 0.1542, 0.9765], ["S", "2b", 0.5, 0.3389, 0.2894], ["S", "4c", 0.2469, 0.1003, 0.3036], ["S", "4c", 0.2659, 0.3944, 0.6524]], "relaxed_in": "r²SCAN+rVV10", "starting_structure": "a calculated one from the Materials Project"}, "ground_state": {"method": "r²SCAN+rVV10", "program": "dft", "energy_above_hull_meV_per_atom": 10, "band_gap_eV": 2.93, "magnetic_order": "none"}, "notes_on_the_results": {"notes": ["The gap with spin–orbit coupling is HSE06's, less the 0.01 eV that the coupling takes from the gap in r²SCAN on this structure."]}, "run_times": {"this_property": ["HSE06 single point with band energies (28 atoms, 18 k-points, bands at 7 k-points): 78 s on 32 vCPUs (AMD EPYC).", "r²SCAN single point (28 atoms, 18 k-points): 33 s on 4 vCPUs (AMD EPYC).", "r²SCAN single point (28 atoms, 48 k-points): 23 s on 16 vCPUs (AMD EPYC).", "r²SCAN single point with band energies, 2 runs (28 atoms, 18 k-points): 38 s (bands at 24 k-points) and 44 s (bands at 44 k-points) on 16 vCPUs.", "r²SCAN+SOC single point with band energies (28 atoms, 18 k-points, with a search for the band edges over many further k-points): 5.1 min on 16 vCPUs (AMD EPYC).", "Together these used 2.6 vCPU-hours.", "Of these, the runs added for a study of the band edges with spin–orbit coupling (methods run: r²SCAN, r²SCAN+SOC) used 1.9 vCPU-hours.", "A calculation may also rest on runs that weren't added for it."]}}